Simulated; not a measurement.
{"formula": "La2OS2", "space_group": "P2_1/c", "property": "Seebeck coefficient against doping and temperature", "of": {"carriers": "electrons"}, "method": {"name": "Boltzmann equation at a constant relaxation time, on r²SCAN's bands with spin–orbit coupling", "program": "The DFT code and BoltzTraP2 26.3.1", "known_error": "In our only tests with gaps over 1 eV in r²SCAN, on three oxides and TiCoSb, whose gaps reach 2.2 eV, it fell short of all 14 measured coefficients, typically by a third. Our checks add no k-points between the lines that a note describes, so a value can occasionally be off by several times what they show, above all where many bands cross near an edge, as in a supercell."}, "notes": ["Each mass is that of one parabolic band with as many electrons and the same conductivity or Seebeck coefficient.", "The values without an axis are for grains of all orientations side by side. In so low a symmetry the axes are the conductivity's principal ones, which are found anew at each doping and temperature.", "While one sign of carrier conducts, the coefficient depends on how the relaxation time changes with energy, and not on its length. The second set of values has scattering in proportion to the density of states, which in doped crystals missed measurements by more, nearly always falling short, and sometimes had the wrong sign.", "The highest power factor is sought among the dopings of 10¹⁷ to 10²¹ per cm³ that give the coefficient the carriers' own sign, and leave the Fermi level within 0.5 eV of the gap.", "Doping only moves the Fermi level in the static crystal's bands, which is crude at 10²¹ per cm³. Phonon drag and polarons are left out, and whether the crystal can be so doped or so heated isn't calculated.", "The remaining notes are on the crystal's structure and ground state.", "The gap in r²SCAN is typically 20 to 30% too narrow, by our tests."], "caution": "The crystal's structure or ground state is in some doubt; see the notes after the results.", "structure": {"cell": {"a": 8.712, "b": 7.338, "c": 7.202, "beta": 98.09}, "sites": [["La", "4e", 0.083, 0.1306, 0.3098], ["La", "4e", 0.3606, 0.5558, 0.2474], ["O", "4e", 0.117, 0.0876, 0.65], ["S", "4e", 0.1717, 0.6522, 0.554], ["S", "4e", 0.421, 0.2269, 0.4731]], "relaxed_in": "r²SCAN", "starting_structure": "a calculated one from the Materials Project"}, "values": {"net_doping_per_cm3": [1e+18, 1e+19, 1e+20, 1e+21], "seebeck_coefficient_microvolt_per_K": {"300 K": [-654, -456, -263, -99], "600 K": [-735, -537, -340, -149], "900 K": [-767, -569, -370, -172]}, "seebeck_coefficient_with_scattering_by_density_of_states_microvolt_per_K": {"300 K": [-596, -398, -207, -69], "600 K": [-700, -502, -307, -136], "900 K": [-753, -555, -358, -171]}, "seebeck_coefficient_by_axis_microvolt_per_K": {"best conducting": {"300 K": [-668, -470, -277, -113], "600 K": [-751, -553, -355, -163], "900 K": [-779, -580, -382, -182]}, "second": {"300 K": [-635, -437, -242, -65], "600 K": [-700, -502, -304, -109], "900 K": [-732, -534, -335, -136]}, "third": {"300 K": [null, null, null, null], "600 K": [null, null, null, -155], "900 K": [-775, -577, -379, -183]}}, "conductivity_over_relaxation_time_1e18_per_ohm_m_s": {"300 K": [0.014, 0.14, 1.4, 11], "600 K": [0.011, 0.11, 1.1, 9.9], "900 K": [0.0096, 0.096, 0.95, 8.7]}, "conductivity_over_relaxation_time_by_axis_1e18_per_ohm_m_s": {"best conducting": {"300 K": [0.025, 0.25, 2.4, 22], "600 K": [0.022, 0.22, 2.2, 21], "900 K": [0.02, 0.2, 2.0, 19]}, "second": {"300 K": [0.016, 0.16, 1.5, 9.9], "600 K": [0.0099, 0.098, 0.96, 7.2], "900 K": [0.0071, 0.071, 0.69, 5.6]}, "third": {"300 K": [null, null, null, 1.6], "600 K": [null, null, null, 1.6], "900 K": [0.0015, 0.015, 0.15, 1.4]}}, "fermi_level_above_the_conduction_band_bottom_eV": {"300 K": [-0.13, -0.07, -0.01, 0.08], "600 K": [-0.33, -0.21, -0.09, 0.06], "900 K": [-0.54, -0.36, -0.18, 0.02]}, "conductivity_mass_in_electron_masses": {"300 K": [2.0, 2.0, 2.0, 2.5], "600 K": [2.5, 2.5, 2.5, 2.9], "900 K": [2.9, 3.0, 3.0, 3.2]}, "seebeck_mass_in_electron_masses": {"300 K": [3.5, 3.5, 3.5, 3.6], "600 K": [3.3, 3.3, 3.2, 3.0], "900 K": [2.8, 2.8, 2.8, 2.5]}, "highest_power_factor_over_relaxation_time_1e10_W_per_m_K2_s": {"300 K": 13, "600 K": 23, "900 K": 26}, "doping_at_that_power_factor_per_cm3": {"300 K": 4e+20, "600 K": 7e+20, "900 K": 8e+20}, "seebeck_coefficient_at_that_power_factor_microvolt_per_K": {"300 K": -155, "600 K": -177, "900 K": -189}, "gap_of_these_bands_eV": 2.74}, "ground_state": {"method": "r²SCAN", "program": "dft", "energy_above_hull_meV_per_atom": 0, "magnetic_order": "none"}, "notes_on_the_results": {"notes": ["The bands have a gap of 2.74 eV, against a gap of 2.74 eV without spin–orbit coupling. r²SCAN puts empty f bands too low and filled ones too high, so these results would be unreliable if the narrow f bands of La lay near a band edge, which this calculation doesn't tell.", "Within 0.3 eV of their bottom, the conduction bands have minima at a point near k = (0.48, 0.4, 0) (2 valleys). Here k is in the reciprocal axes of the conventional cell. Valleys with a barrier of under 15 meV between them count as one. Where two bands cross, the interpolation can make the crossing look like a valley.", "The sums count the calculated bands' states within 1.2 eV of the band edges, with BoltzTraP2's limit on the Fermi function's argument (fd._FD_XMAX) set to 60. For the second set, our script finds the mean squared velocity at each energy in bins of 0.005 meV, on up to eight randomly shifted k-meshes.", "BoltzTraP2 interpolated the bands from 905 k-points that symmetry leaves distinct, and misses further points near the edges by about 1 meV. The crystal's lattice planes lie up to 8.6 Å apart, so each k-point near a band edge was put on a line of 16 across the zone, at right angles to those planes. As a check, the sums were repeated with lines of half as many, and with a Fourier series that is smoother from one line to the next, each time with other random shifts. That changes the given tables of Seebeck coefficients and conductivities by 5% or less, with a coefficient's size taken as at least 86 μV/K and at most 500. Any that it changes by over 5%, or doesn't give, is null, as is an axis's coefficient wherever its conductivity is. So is any mass or power factor that rests on one, or itself changes by over 10%, or whose best doping isn't settled.", "The remaining notes are on the crystal's structure and ground state.", "Learned potentials relaxed some other structures of this formula and put them higher, and DFT didn't calculate them, so one may still be lower."]}, "run_times": {"this_property": ["r²SCAN+SOC single point with band energies, 3 runs (20 atoms, 24 k-points): from 42 s (bands at 28 k-points) to 3.7 min (bands at 158 k-points) on 16 vCPUs, summing to 5.3 min.", "r²SCAN+SOC single point with band energies, 3 runs (20 atoms, 24 k-points): from 6.4 min (bands at 219 k-points) to 12 min (bands at 218 k-points) on 16 vCPUs (Intel Xeon), summing to 27 min.", "BoltzTraP2, band interpolation and Boltzmann transport, 3 runs (20 atoms, 24 bands): from 23 s (457 irreducible k-points) to 29 s (905 irreducible k-points) on 4 vCPUs (AMD EPYC), summing to 79 s.", "BoltzTraP2, band interpolation and search for valleys (20 atoms, 24 bands, 255 irreducible k-points): 2 s on 4 vCPUs (Intel Xeon).", "Together these used 8.7 vCPU-hours."]}}